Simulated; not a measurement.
{"formula": "SrMg3SiN4", "space_group": "I4_1/a", "property": "relaxed structure and ground state", "method": {"name": "SCAN", "program": "VASP 6.6.1", "in_general": "The crystal is relaxed with density functional theory in VASP, a plane-wave PAW code, using SCAN, a meta-GGA functional, with spin. DFT starts from a learned potential's guess (PET-MAD or PET-OMat) where that lies near the starting structure, and from the starting structure too where the guess goes far. A few collinear magnetic orders are tried wherever a moment survives, and the relaxation keeps the starting symmetry unless such an order lowers it. All this is at 0 K, for perfectly ordered crystals, without zero-point energy, spin–orbit coupling, a Hubbard U or long-range dispersion forces. VASP gives the energies, forces and stresses, and our own optimiser moves the atoms and the cell, with the stress corrected for the finite cutoff."}, "structure": {"origin_choice": 2, "cell": {"a": 11.49, "c": 13.496}, "sites": [["Sr", "16f", 0.2396, 0.0101, 0.3234], ["Mg", "16f", 0.0041, 0.3906, 0.8203], ["Mg", "16f", 0.0215, 0.4103, 0.5604], ["Mg", "16f", 0.0264, 0.4047, 0.0622], ["Si", "16f", 0.0354, 0.4268, 0.3066], ["N", "16f", 0.0444, 0.0955, 0.4174], ["N", "16f", 0.0536, 0.0768, 0.2], ["N", "16f", 0.0802, 0.0749, 0.6857], ["N", "16f", 0.093, 0.0864, 0.9482]], "relaxed_in": "SCAN", "starting_structure": "a measured one from the Crystallography Open Database", "before_relaxation": {"space_group": "I4_1/a", "origin_choice": 2, "cell": {"a": 11.495, "c": 13.512}, "sites": [["Sr", "16f", 0.2409, 0.0068, 0.3196], ["Mg", "16f", 0.0063, 0.3931, 0.8193], ["Mg", "16f", 0.0213, 0.4104, 0.5607], ["Mg", "16f", 0.0249, 0.4056, 0.0623], ["Si", "16f", 0.0331, 0.4247, 0.3075], ["N", "16f", 0.0473, 0.0947, 0.4196], ["N", "16f", 0.0554, 0.0783, 0.1985], ["N", "16f", 0.0786, 0.0765, 0.6862], ["N", "16f", 0.0904, 0.0852, 0.9469]]}}, "values": {"volume_Å3_per_atom": 12.37, "density_g_per_cm3": 3.65, "formation_energy_eV_per_atom": -1.205, "band_gap_eV": 3.13, "least_direct_gap_eV": 3.48, "magnetic_order": "none"}, "measured": ["Measured at an unlisted temperature: a = 11.495 Å and c = 13.512 Å (Schmiechen et al., Chemistry of Materials, 2014; COD 4001936). The relaxed volume is 0.2% smaller. In the measured cell, the relaxed fractional coordinates put every atom within 0.07 Å of its measured place."], "notes_on_the_results": {"notes": ["Relaxed SrMg₃SiN₄: space group I4_1/a, 72 atoms in the primitive cell, 12.37 Å³ per atom, 3.65 g/cm³", "Neighbours: Sr has 8 N (7 at 2.63 to 2.95 and 1 at 3.40 Å), 7 Mg at 3.17 to 3.37 Å, 3 Si (1 at 3.20, 1 at 3.21 and 1 at 3.25 Å) and 2 Sr at 3.38 Å [3 more N at 3.70 to 3.80 Å]. Mg1 has 5 N (4 at 2.06 to 2.23 and 1 at 2.80 Å) and 1 Si at 2.75 Å. Mg2 has 4 N at 1.99 to 2.16 Å [MgN₄, with angles of 83 to 124°]. Mg3 has 4 N (2 at 2.06, 1 at 2.08 and 1 at 2.23 Å) [MgN₄, with angles of 96 to 121°]. Si has 4 N (2 at 1.76, 1 at 1.77 and 1 at 1.78 Å) [SiN₄ tetrahedron, angles 104 to 116°]. N1 has 1 Si at 1.77 Å, 4 Mg (3 at 2.06 to 2.16 and 1 at 2.80 Å) and 2 Sr at 2.76 and 3.40 Å. N2, N3 and N4 have 1 Si at 1.76 to 1.78 Å, 3 Mg at 1.99 to 2.23 Å and 2 Sr at 2.63 to 2.95 Å. The shortest Mg–Mg distance is 2.67 Å and Mg–Si 2.67 Å.", "Formation energy: −1.205 eV per atom, from fcc Sr (space group Fm-3m, ferromagnetic in SCAN, unlike the real metal), hcp Mg (space group P6_3/mmc), Si (space group Fd-3m) and N₂ molecules.", "Magnetism: no moments survive from a start with parallel spins.", "Band gap (SCAN): 3.13 eV, indirect, from a point near k = (0, 0, 0.83) to Γ. The least direct gap is 3.48 eV, at a point near k = (0, 0, 0.17). Here k is in the reciprocal axes of the conventional cell."]}, "run_times": {"this_calculation": ["The learned potential PET-MAD, first guess at the structure, which DFT may not use (72 atoms): 14 s on 4 vCPUs (AMD EPYC).", "VASP, SCAN single point, 2 runs (72 atoms): 19 min (3×3×3 k-mesh) and 20 min (2×2×2 k-mesh, spin-polarised, light settings) on 16 vCPUs.", "The learned potential PET-OMat, finite-difference Hessian to precondition DFT's relaxation (72 atoms): 14 s on 4 vCPUs (Intel Xeon).", "VASP, SCAN relaxation (72 atoms, 2×2×2 k-mesh, 5 steps): 58 min on 32 vCPUs (AMD EPYC).", "VASP, SCAN single point with band energies (72 atoms, 16 k-points, bands at 36 k-points): 64 min on 16 vCPUs (AMD EPYC).", "Together these used 58 vCPU-hours."]}}